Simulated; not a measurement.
{"formula": "Ba2MnHfSe5", "space_group": "Cmc2_1", "property": "phonon spectrum", "method": {"name": "harmonic phonons by finite displacements in r²SCAN+rVV10", "program": "The DFT code for the forces and phonopy 4.13 for the interpolation, with our own scripts for the force constants and sums", "known_error": "In our tests of r²SCAN on magnetic insulators, mostly with a U, the highest optical frequency at Γ, without any longitudinal shift, was typically 1% from the measured one and at worst 35% (17 crystals), and the entropy, which lacks the spins' part, up to 22% too low (4)."}, "notes": ["The force constants are from frozen waves at 8 distinct wavevectors, on a superlattice that is at least 8 Å across.", "Its magnetic state has less symmetry than its space group, as has any distortion that comes with it, which can split modes, and where it makes two kinds of one named point, the softer is listed.", "The LO–TO splitting is from Born charges and ε∞ found by perturbation theory with PBEsol+U, on the crystal as relaxed in PBEsol+U, with a U of 3.9 eV on Mn, so the longitudinal modes and the highest frequency are less sure than the rest.", "The optical frequencies at Γ are without the shift of the longitudinal modes.", "On a superlattice under 10 Å across the displacements may be off by 5% or more, since it has few of the long waves on which they rest.", "The sums over the modes are given whether or not the crystal survives to each temperature, and leave out anharmonicity, thermal expansion and the spins' part.", "An instability between the calculated wavevectors could be missed, as could a weak one to a uniform strain.", "The Debye temperature is that of a Debye spectrum with the same mean frequency, and can lie far from the usual one, which rests on the sound waves.", "The dispersion's lines are in the reciprocal axes of the conventional cell, and run from Γ up to the wave that doubles the primitive cell. A point with * is interpolated, which is least sure for the lowest branches, and can make a real mode imaginary. At ζ = 0 the longitudinal modes have their shift for that direction. On a superlattice under 10 Å across, a low mode with * can be off by half or more, as one was in our test of HfVGe. The moments make some equivalent directions unlike. Each line is only one of those, and its indices don't say which.", "Wavevectors q are in the reciprocal axes of the conventional cell. After ≡ comes the shortest equivalent one.", "The values leave out spin–orbit coupling.", "The remaining notes are on the crystal's structure and ground state.", "Without a U, the gap in r²SCAN+rVV10 of a compound with moments on an open d shell can be several times too narrow.", "r²SCAN+rVV10 can choose the wrong magnetic order, or give one to a crystal that really has none."], "values": {"has_imaginary_modes": false, "highest_frequency_cm-1": 271, "optical_frequencies_at_gamma_cm-1": [33, 34, 44, 44, 46, 55, 61, 64, 64, 66, 67, 70, 73, 77, 80, 83, 85, 92, 93, 97, 102, 110, 118, 119, 123, 126, 126, 134, 139, 141, 141, 142, 142, 143, 150, 153, 155, 158, 160, 166, 169, 177, 183, 189, 191, 195, 197, 234, 234, 259, 269], "highest_longitudinal_frequency_at_gamma_cm-1": 271, "frequencies_at_zone_boundary_cm-1": {"q = (1, 0, 0) ≡ (0, 1, 0)": [21, 30, 34, 34, 36, 41, 43, 50, 55, 56, 57, 57, 63, 69, 71, 74, 74, 85, 86, 88, 93, 96, 96, 97, 105, 117, 118, 124, 127, 131, 136, 136, 140, 141, 142, 143, 144, 147, 149, 151, 162, 164, 170, 173, 182, 183, 194, 197, 206, 218, 234, 234, 259, 271], "q = (0, 0, 1/2)": [22, 22, 26, 26, 39, 39, 46, 46, 54, 54, 58, 58, 66, 66, 75, 75, 80, 80, 87, 87, 94, 94, 98, 98, 116, 116, 121, 121, 128, 128, 136, 136, 142, 142, 142, 142, 152, 152, 154, 154, 163, 163, 167, 167, 181, 181, 191, 191, 197, 197, 234, 234, 268, 268], "q = (1, 0, 1/2) ≡ (0, 1, 1/2)": [29, 29, 33, 33, 37, 37, 48, 48, 53, 53, 59, 59, 64, 64, 73, 73, 79, 79, 87, 87, 91, 91, 97, 97, 113, 113, 121, 121, 127, 127, 136, 136, 141, 141, 142, 142, 146, 146, 153, 153, 162, 162, 172, 172, 183, 183, 196, 196, 209, 209, 234, 234, 266, 266], "q = (1/2, 1/2, 0)": [46, 47, 55, 57, 59, 62, 63, 68, 69, 72, 75, 75, 76, 80, 82, 83, 85, 89, 90, 92, 102, 108, 114, 118, 120, 123, 126, 126, 127, 130, 134, 134, 137, 141, 143, 145, 153, 153, 157, 159, 163, 164, 168, 172, 175, 178, 189, 190, 193, 195, 224, 226, 257, 259], "q = (1/2, 1/2, 1/2)": [47, 47, 56, 56, 60, 60, 66, 66, 71, 71, 74, 74, 78, 78, 82, 82, 85, 85, 91, 91, 109, 109, 115, 115, 121, 121, 126, 126, 129, 129, 134, 134, 140, 140, 143, 143, 153, 153, 158, 158, 164, 164, 170, 170, 177, 177, 190, 190, 193, 193, 225, 225, 259, 259]}, "dispersion_cm-1": {"(ζ, 0, 0)": {"ζ = 0": [0, 0, 0, 33, 34, 45, 46, 54, 55, 61, 64, 64, 66, 70, 73, 74, 77, 81, 83, 86, 92, 97, 102, 110, 118, 119, 119, 123, 126, 126, 134, 139, 141, 142, 142, 143, 149, 153, 155, 158, 160, 166, 169, 177, 181, 183, 189, 191, 195, 197, 234, 242, 259, 269], "ζ = 1/2*": [46, 47, 55, 57, 60, 61, 62, 66, 71, 72, 73, 75, 79, 79, 82, 84, 85, 86, 91, 92, 102, 107, 116, 117, 121, 123, 125, 126, 128, 130, 134, 134, 137, 140, 143, 145, 153, 153, 157, 159, 163, 164, 168, 171, 175, 178, 189, 190, 193, 195, 224, 226, 257, 259], "ζ = 1": [21, 30, 34, 34, 36, 41, 43, 50, 55, 56, 57, 57, 63, 69, 71, 74, 74, 85, 86, 88, 93, 96, 96, 97, 105, 117, 118, 124, 127, 131, 136, 136, 140, 141, 142, 143, 144, 147, 149, 151, 162, 164, 170, 173, 182, 183, 194, 197, 206, 218, 234, 234, 259, 271]}, "(0, ζ, 0)": {"ζ = 0": [0, 0, 0, 33, 34, 43, 45, 46, 55, 63, 64, 64, 66, 67, 70, 73, 78, 81, 83, 85, 92, 93, 97, 102, 110, 118, 119, 123, 126, 127, 134, 139, 141, 141, 142, 143, 143, 150, 155, 155, 158, 165, 169, 177, 180, 183, 189, 195, 197, 217, 234, 234, 259, 271], "ζ = 1/2*": [15, 19, 27, 34, 34, 42, 43, 45, 56, 56, 61, 62, 63, 70, 73, 74, 77, 82, 84, 85, 90, 95, 97, 100, 110, 118, 118, 123, 126, 129, 134, 138, 141, 141, 142, 143, 143, 148, 152, 153, 159, 166, 171, 172, 182, 183, 193, 197, 200, 218, 234, 234, 259, 271], "ζ = 1": [21, 30, 34, 34, 36, 41, 43, 50, 55, 56, 57, 57, 63, 69, 71, 74, 74, 85, 86, 88, 93, 96, 96, 97, 105, 117, 118, 124, 127, 131, 136, 136, 140, 141, 142, 143, 144, 147, 149, 151, 162, 164, 170, 173, 182, 183, 194, 197, 206, 218, 234, 234, 259, 271]}, "(0, 0, ζ)": {"ζ = 0": [0, 0, 0, 34, 36, 43, 45, 46, 55, 61, 64, 66, 67, 70, 70, 73, 77, 81, 85, 86, 92, 93, 97, 103, 111, 118, 119, 123, 126, 130, 134, 139, 141, 142, 142, 142, 149, 152, 153, 155, 160, 166, 166, 170, 179, 183, 191, 192, 196, 197, 234, 234, 266, 269], "ζ = 1/4*": [11, 14, 20, 31, 33, 44, 47, 50, 51, 55, 62, 65, 65, 67, 72, 75, 77, 84, 84, 87, 93, 94, 96, 101, 112, 118, 119, 122, 126, 129, 134, 138, 142, 142, 142, 142, 151, 152, 153, 155, 161, 165, 166, 169, 180, 183, 191, 192, 197, 198, 234, 234, 267, 269], "ζ = 1/2": [22, 22, 26, 26, 39, 39, 46, 46, 54, 54, 58, 58, 66, 66, 75, 75, 80, 80, 87, 87, 94, 94, 98, 98, 116, 116, 121, 121, 128, 128, 136, 136, 142, 142, 142, 142, 152, 152, 154, 154, 163, 163, 167, 167, 181, 181, 191, 191, 197, 197, 234, 234, 268, 268]}}, "density_of_states": {"bin_width_cm-1": 20, "percent_of_modes": [0, 3, 11, 14, 12, 8, 13, 14, 10, 8, 1, 4, 2, 2]}, "mean_frequency_cm-1": 124, "mean_frequency_by_element_cm-1": {"Ba": 88, "Mn": 165, "Hf": 97, "Se": 135}, "debye_temperature_of_the_mean_frequency_K": 238, "widest_gap_cm-1": 15, "branch_groups": [{"branches": 50, "range_cm-1": [0, 218], "kinetic_energy_percent": {"Se": 57, "Ba": 24, "Hf": 12}}, {"branches": 2, "range_cm-1": [224, 242], "kinetic_energy_percent": {"Mn": 58, "Se": 39}}, {"branches": 2, "range_cm-1": [257, 271], "kinetic_energy_percent": {"Mn": 66, "Se": 33}}], "zero_point_energy_meV_per_atom": 23.1, "vibrational_free_energy_meV_per_atom": {"50 K": 22, "100 K": 16, "200 K": -10, "298 K": -48, "600 K": -206, "1000 K": -477}, "vibrational_entropy_J_per_K_mol_atoms": {"50 K": 6.5, "100 K": 17.0, "200 K": 31.8, "298 K": 41.2, "600 K": 58.3, "1000 K": 71.0}, "isochoric_heat_capacity_J_per_K_mol_atoms": {"50 K": 11.0, "100 K": 18.9, "200 K": 23.1, "298 K": 24.1, "600 K": 24.7, "1000 K": 24.9}, "isochoric_specific_heat_at_298_K_J_per_g_K": 0.24, "mean_on_site_force_constant_N_per_m": {"Ba": 74, "Mn": 109, "Hf": 126, "Se": 97}, "rms_displacement_along_one_axis_at_298_K_Å": {"Ba": 0.113, "Mn": 0.123, "Hf": 0.104, "Se": 0.105}, "rms_displacement_along_one_axis_at_0_K_Å": {"Ba": 0.041, "Mn": 0.051, "Hf": 0.036, "Se": 0.044}, "rms_displacement_by_axis_at_298_K_Å": {"Ba": {"a": 0.094, "b": 0.117, "c": 0.124}, "Mn": {"a": 0.116, "b": 0.13, "c": 0.122}, "Hf": {"a": 0.103, "b": 0.1, "c": 0.11}, "Se": {"a": 0.099, "b": 0.105, "c": 0.112}}}, "structure": {"cell": {"a": 4.145, "b": 18.507, "c": 13.122}, "sites": [["Ba", "4a", 0, 0.1116, 0], ["Ba", "4a", 0, 0.1272, 0.3743], ["Mn", "4a", 0, 0.4386, 0.2429], ["Hf", "4a", 0, 0.2077, 0.6676], ["Se", "4a", 0, 0.0624, 0.6364], ["Se", "4a", 0, 0.2866, 0.0337], ["Se", "4a", 0, 0.3052, 0.3081], ["Se", "4a", 0, 0.3475, 0.6835], ["Se", "4a", 0, 0.5006, 0.4074]], "relaxed_in": "r²SCAN+rVV10", "starting_structure": "a calculated one from the Alexandria database"}, "ground_state": {"method": "r²SCAN+rVV10", "program": "dft", "energy_above_hull_meV_per_atom": 34, "magnetic_order": "antiferromagnetic"}, "notes_on_the_results": {"notes": ["The zone's boundary is listed only where a wave doubles the cell. The softest mode there has 44% of its kinetic energy on Ba, 32% on Se and 22% on Hf, and moves the atoms mostly along c. Ba moves furthest.", "The forces are those of its calculated antiferromagnetic order at 0 K."]}, "run_times": {"this_property": ["r²SCAN+rVV10 single point, 244 runs (spin-polarised): from 54 s (36 atoms, 64 k-points) to 12 min (72 atoms, 32 k-points) on 16 vCPUs, summing to 19 h.", "PBEsol+U single point, 3 runs (36 atoms, spin-polarised): from 33 s (12 k-points) to 43 s (48 k-points) on 16 vCPUs, summing to 1.9 min.", "PBEsol+U relaxation (36 atoms, 24 k-points, spin-polarised, 6 steps): 33 s on 16 vCPUs (AMD EPYC).", "PBEsol+U single point with band energies, 2 runs (36 atoms, 40 k-points, spin-polarised): 56 s (bands at 25 k-points) and 5.6 min (bands at 78 k-points) on 16 vCPUs.", "PBEsol+U DFPT permittivity and Born charges with their ground state (36 atoms, 40 k-points, spin-polarised): 4.4 h on 32 vCPUs (Intel Xeon).", "phonopy, phonon spectrum and thermal properties from given force constants (18 atoms): 5 s on 4 vCPUs (AMD EPYC).", "phonopy, phonon density of states from given force constants (18 atoms): 3 s on 4 vCPUs (AMD EPYC).", "phonopy, phonon dispersion from given force constants (18 atoms): 2 s on 4 vCPUs (AMD EPYC).", "Together these used 444 vCPU-hours."]}}